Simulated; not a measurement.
{"formula": "Ca3BiN", "space_group": "P6_3/mmc", "property": "relaxed structure and formation energy", "method": {"name": "r²SCAN+rVV10", "program": "our DFT code"}, "notes": ["A learned potential took the relaxation's first steps, and DFT finished it. No distortion of lower symmetry was looked for, except any that an order of spins or orbitals brings, so the crystal may be unstable against one.", "The values with spin–orbit coupling rest on a further run, with no atom moved. All the others leave it out. In our tests on six compounds, our DFT code and VASP differed by 0.01 eV per atom on average in the coupling's effect on the formation energy.", "The hull is built from a list of measured and predicted phases of these elements, in the same method. Most of those were relaxed by a learned potential and then loosely by DFT, which in a few left the potential's cell as it was.", "Without spin–orbit coupling, which lowers free atoms of Tl, Pb, Bi and Po, the cohesive energy is too high.", "The formation energy is relative to fcc Ca, rhombohedral Bi and N₂ molecules.", "Without spin–orbit coupling, the gap in r²SCAN+rVV10 of a compound of Pb, Bi or Po can be far wider than the real one, as it is in PbTe and Bi₂Te₃.", "With spin–orbit coupling a gap in r²SCAN+rVV10 is usually too narrow, so it needn't be nearer the real one than the gap without."], "structure": {"cell": {"a": 6.89, "c": 5.968}, "sites": [["Ca", "6h", 0.8486, 0.6972, 0.25], ["Bi", "2c", "1/3", "2/3", 0.25], ["N", "2a", 0, 0, 0]], "relaxed_in": "r²SCAN+rVV10", "before_relaxation": {"source": "a calculated one from the Alexandria database", "space_group": "P6_3/mmc", "cell": {"a": 6.979, "c": 6.039}, "sites": [["Ca", "6h", 0.8494, 0.6988, 0.25], ["Bi", "2c", "1/3", "2/3", 0.25], ["N", "2a", 0, 0, 0]]}}, "values": {"formation_energy_eV_per_atom": -1.196, "energy_above_hull_meV_per_atom": 58, "cohesive_energy_eV_per_atom": 3.99, "band_gap_eV": 0.84, "gap_is_direct": true, "least_direct_gap_eV": 0.84, "density_g_per_cm3": 4.65, "volume_Å3_per_atom": 24.53, "magnetic_order": "none", "formation_energy_with_spin_orbit_eV_per_atom": -1.179, "band_gap_with_spin_orbit_eV": 0.63, "least_direct_gap_with_spin_orbit_eV": 0.63, "dimensions_of_bonding": 3, "is_polar": false, "nearest_neighbours_Å": {"Ca–N": 2.34, "Ca–Bi": 3.45}, "neighbours": {"Ca": "2 N at 2.34 Å (79° apart), 6 Ca (2 at 3.13 and 4 at 3.49 Å) and 4 Bi (2 at 3.45 and 2 at 3.69 Å)", "Bi": "12 Ca (6 at 3.45 and 6 at 3.69 Å) [anticuboctahedron]", "N": "6 Ca at 2.34 Å [NCa₆ octahedron, angles 84 to 96°]"}, "lowest_mixture_of_other_formulas": [{"formula": "Ca7Bi3N2", "space_group": "I4/mmm", "share_of_atoms": 0.8, "formation_energy_eV_per_atom": -1.172, "structure_is_from": "Alexandria"}, {"formula": "Ca2N", "space_group": "R-3m", "share_of_atoms": 0.2, "formation_energy_eV_per_atom": -0.931, "structure_is_from": "the Materials Project"}], "energy_above_that_mixture_meV_per_atom": -72}, "measured": ["Measured on Ca3BiN (Pm-3m): volume 23.36 Å³/atom (diffraction)."], "notes_on_the_results": {"notes": ["The crystal lies 58 meV per atom above another structure of this formula, a measured one (COD 1527230) in space group Pm-3m. That structure has a formation energy of −1.254 eV per atom and 23.1 Å³ per atom, and is listed with 5 atoms in its primitive cell. On its own mesh of k-points, that structure's gap is 0.7 eV in r²SCAN+rVV10 (a full calculation, which looks between those k-points, may find it up to 1 eV narrower, or closed).", "The relaxed crystal is itself among the listed phases, one built by analogy with a form of Ba₃BiN.", "No moments survive from a start with parallel spins.", "The band gap is direct, at Γ.", "Spin–orbit coupling changes the gap by at most a third, and on average narrows the direct gaps by under a third of the least one, so the bands are taken not to be inverted by it."], "on_the_method": {"known_error": "On compounds with a large volume per atom in our tests, it missed measured formation enthalpies by 0.06 eV per atom and volumes by 1.7% on average. Its competing phases and elements may have used any of our builds. Put on one zero, their energies agreed within 0.13 meV per atom in nine of ten, but about one magnetic run in fifty ended in another state."}}, "run_times": {"relaxation_and_ground_state": ["The learned potential PET-MAD, first guess at the structure, which DFT may not use (10 atoms): 12 s on 4 vCPUs (AMD EPYC).", "Our DFT code, r²SCAN+rVV10 single point, 3 runs (10 atoms): from 9 s (80 k-points) to 14 s (4×4×4 k-mesh, spin-polarised) on 4 vCPUs (AMD EPYC), summing to 35 s.", "Our DFT code, r²SCAN+rVV10 relaxation (10 atoms, 5×5×5 k-mesh, 5 steps): 9 s on 16 vCPUs (AMD EPYC).", "Our DFT code, r²SCAN+rVV10 single point with band energies (10 atoms, 150 k-points, bands at 68 k-points): 11 s on 16 vCPUs (AMD EPYC).", "Our DFT code, r²SCAN+rVV10 single point with band energies (10 atoms, 150 k-points, bands at 3 k-points): 9 s on 4 vCPUs (AMD EPYC).", "Our DFT code, r²SCAN+rVV10+SOC single point with band energies, 2 runs (10 atoms, 80 k-points): 10 s (bands at 9 k-points) and 11 s (with a search for the band edges over many further k-points) on 16 vCPUs (AMD EPYC).", "Together these used 15 vCPU-minutes."]}}